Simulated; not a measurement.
{"formula": "Cd5TeSe4", "space_group": "P3m1", "property": "point defect", "of": {"defect": "Te vacancy", "site": ["Te", "1a", 0, 0, 0.921]}, "method": {"name": "HSE06 supercell at one k-point, with the atoms held where r²SCAN+rVV10 left them after a search in PBEsol, and corrected for its size", "program": "VASP 6.6.1, with our DFT code for the band gap and the permittivities, our DFT code for the step to the valence-band top, and pydefect 0.10.1 for the correction", "known_error": "Seven anion vacancies' levels were 0.5 eV from measured ones on average. Any check of this hybrid's levels against measurement, here or in the notes, used r²SCAN's step from the supercell's highest filled level to the valence-band top. None was repeated with the hybrid's own step, which is used here. That step is calculated in our DFT code, and is taken to be the same in VASP."}, "notes": ["Only the nearest neighbours are listed, so longer bonds may be left out.", "The remaining notes are on the crystal's structure and ground state.", "The ground state's band edges weren't searched for again with spin–orbit coupling, so its gap with that may be too wide. The ground state's two gaps alone don't show whether spin–orbit coupling has inverted the bands.", "With spin–orbit coupling a gap in r²SCAN+rVV10 is usually too narrow, unless the bands are inverted, so it needn't be nearer the real one than the gap without."], "caution": "Some of these results are doubtful; see the notes after them.", "values": {"host_band_gap_eV": 0.86, "stable_charges": [2, 0], "further_charges_may_be_stable": true, "transition_levels": [{"charges": "+2/0", "above_valence_band_eV": 0.35, "below_conduction_band_eV": 0.51}]}, "structure": {"cell": {"a": 4.374, "c": 35.711}, "sites": [["Cd", "1a", 0, 0, 0], ["Cd", "1a", 0, 0, 0.1949], ["Cd", "1a", 0, 0, 0.3898], ["Cd", "1a", 0, 0, 0.5847], ["Cd", "1a", 0, 0, 0.7922], ["Cd", "1b", "1/3", "2/3", 0.0975], ["Cd", "1b", "1/3", "2/3", 0.2923], ["Cd", "1b", "1/3", "2/3", 0.4872], ["Cd", "1b", "1/3", "2/3", 0.6817], ["Cd", "1b", "1/3", "2/3", 0.8895], ["Te", "1a", 0, 0, 0.7133], ["Te", "1a", 0, 0, 0.921], ["Se", "1a", 0, 0, 0.1207], ["Se", "1a", 0, 0, 0.3155], ["Se", "1a", 0, 0, 0.5104], ["Se", "1b", "1/3", "2/3", 0.0233], ["Se", "1b", "1/3", "2/3", 0.2181], ["Se", "1b", "1/3", "2/3", 0.413], ["Se", "1b", "1/3", "2/3", 0.6078], ["Se", "1b", "1/3", "2/3", 0.8156]], "relaxed_in": "r²SCAN+rVV10", "starting_structure": "a calculated one from the Alexandria database"}, "ground_state": {"method": "r²SCAN+rVV10", "program": "our DFT code", "energy_above_hull_meV_per_atom": 12, "magnetic_order": "none"}, "notes_on_the_results": {"notes": ["Charges from +2 to 0 were calculated, in a supercell of 80 atoms whose images lie 8.7 Å apart. There, at one mean-value k-point, away from Γ, VASP relaxed nine defect structures with PBEsol, and then, with r²SCAN+rVV10, the best at each charge that the defect held. A relaxation stops, often at its first step in the second functional, once it is predicted to gain under 4 meV more in the first or 8 meV in the second, and that gain is counted. One that runs out of steps may have up to 50 meV left. The size correction (after Kumagai and Oba) uses a static permittivity taken as 9.4 to 10.3 by axis. In our DFT code's perturbation theory with r²SCAN a polar vibration is too near zero in frequency to fix the permittivity, and that vibration is taken as real and very soft. That functional gives this crystal a direct gap of only 0.48 eV, so the permittivity is a rough one, from a coarse k-mesh that avoids the points of high symmetry. Of two sites it is on the one that is lowest at a charge of +2, by 0.18 eV in PBEsol. Its other charges were started only there, and on another site its levels may differ.", "VASP then ran HSE06 on three of the defect's structures and on the perfect cell, with the atoms held. Those are the states that were stable in r²SCAN or might become so, and the hybrid hasn't tested any other charge. The valence-band top is the perfect cell's highest level, moved by HSE06's own step from its k-point to the true top, and the gap of 0.9 eV is HSE06's by our DFT code. These values leave out spin–orbit coupling, which narrows the ground state's gap by 0.25 eV. The step from the perfect cell's highest filled level to the valence-band top is 0.33 eV, by two HSE06 runs in our DFT code on r²SCAN+rVV10's structures: the perfect supercell at its one k-point, and the crystal's own cell on a k-mesh. Having only one k-point shifts that level, usually downwards through the exact exchange, and counting the step from it cancels that error.", "As the Fermi level rises through the gap, the defect's charge goes from +2 to 0. (+2/0) lies 0.35 eV above the valence-band top and 0.51 eV below the conduction-band bottom. It takes more than one electron at once (negative U), and there the charge +1 lies 0.40 eV higher. No negative state was found to be stable in the gap.", "Counting from the valence-band top, the study from r²SCAN+rVV10's energies, in the same gap, has (+2/0) at 0.23 eV.", "At a charge of +2, one Cd atom nearby moves 1.2 Å away from the site, and then has 4 Se at 2.59 to 3.05 Å. At a charge of 0, its 4 nearest Cd (at first 2.77 to 2.82 Å away) move by up to 0.5 Å outwards and 0.7 Å inwards.", "No run was made at a negative charge, since the search stops where PBEsol shows no level of the defect's own for more electrons, so such a state isn't ruled out. Not every starting structure settled in the search for a distortion that traps an electron at a charge of +2, so a lower state at a charge of +1 may have been missed.", "The remaining notes are on the crystal's structure and ground state.", "In r²SCAN+rVV10, a gap as narrow as this crystal's is often half the real one, or less."]}, "run_times": {"this_property": ["Our DFT code, r²SCAN single point, 2 runs (20 atoms): 15 s (27 k-points) and 1.8 min (144 k-points) on 4 vCPUs (AMD EPYC).", "Our DFT code, r²SCAN single point with band energies, 2 runs (20 atoms, 49 k-points): 24 s (bands at 6 k-points) and 2.2 min (bands at 37 k-points) on 4 vCPUs.", "Our DFT code, HSE06 single point (20 atoms, 36 k-points): 3.8 min on 16 vCPUs (AMD EPYC).", "Our DFT code, r²SCAN single point with band energies (20 atoms, 49 k-points, bands at 4 k-points): 29 s on 4 vCPUs (Intel Xeon Platinum 8375C).", "Our DFT code, r²SCAN DFPT permittivity and Born charges with their ground state (20 atoms, 25 k-points): 11 min on 16 vCPUs (AMD EPYC).", "Our DFT code, r²SCAN DFPT Γ-point phonons with their ground state (20 atoms, 25 k-points): 1.7 h on 16 vCPUs (AMD EPYC).", "pydefect, finite-size charge corrections, 16 runs: 2 to 9 s each on 4 vCPUs, summing to 70 s.", "Our DFT code, HSE06 single point of the perfect supercell for the step to the valence-band top (80 atoms, 1 k-point): 68 s on 16 vCPUs (Intel Xeon).", "Our DFT code, HSE06 single point with band edges for the step to the valence-band top (20 atoms, 49 k-points): 60 s on 16 vCPUs (Intel Xeon).", "Its runs, timed or not, include those on the perfect crystal, and the semilocal search for the defect's structures."]}}